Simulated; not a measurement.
{"formula": "AsI3", "space_group": "R-3", "property": "relaxed structure and ground state", "method": {"name": "PBE", "program": "VASP 6.6.1", "in_general": "The crystal is relaxed with density functional theory in VASP, a plane-wave PAW code, using PBE, a GGA functional, with spin. DFT starts from a learned potential's guess (PET-MAD or PET-OMat) where that lies near the starting structure, and from the starting structure too where the guess goes far. A few collinear magnetic orders are tried wherever a moment survives, and the relaxation keeps the starting symmetry unless such an order lowers it. All this is at 0 K, for perfectly ordered crystals, without zero-point energy, spin–orbit coupling, a Hubbard U or long-range dispersion forces. VASP gives the energies, forces and stresses, and our own optimiser moves the atoms and the cell, with the stress corrected for the finite cutoff.", "caveats": ["Spin–orbit coupling, which is left out, may narrow this gap. In our tests on 207 iodides, pooled over methods from PBE and r²SCAN to hybrids and G₀W₀, it took 0.2 eV off the gap in the median, and up to 0.5."]}, "structure": {"cell": {"a": 7.331, "c": 22.748}, "sites": [["As", "6c", 0, 0, 0.1756], ["I", "18f", 0.0189, 0.3267, 0.7587]], "relaxed_in": "PBE", "starting_structure": "a measured one from the Crystallography Open Database", "before_relaxation": {"space_group": "R-3", "cell": {"a": 7.208, "c": 21.436}, "sites": [["As", "6c", 0, 0, 0.1985], ["I", "18f", 0, 0.3182, 0.7489]]}}, "values": {"volume_Å3_per_atom": 44.12, "density_g_per_cm3": 4.29, "formation_energy_eV_per_atom": -0.199, "band_gap_eV": 2.2, "least_direct_gap_eV": 2.29, "magnetic_order": "none"}, "measured": ["Measured at an unlisted temperature: a = 7.208 Å and c = 21.436 Å (Trotter, Zeitschrift für Kristallographie 121, 81, 1965; COD 9008097). The relaxed volume is 9.8% larger. In the measured cell, the relaxed fractional coordinates put every atom within 0.50 Å of its measured place."], "notes_on_the_results": {"notes": ["Relaxed AsI₃: space group R-3, 8 atoms in the primitive cell, 44.12 Å³ per atom, 4.29 g/cm³", "Neighbours: As has 6 I (3 at 2.77 and 3 at 3.06 Å). I has 2 As at 2.77 and 3.06 Å (93° apart).", "The strongest bonds, judged by their lengths, form layers, and the shortest contact between those is I–I at 4.83 Å.", "DFT ends in this structure from a learned potential's guess, which lay near the starting structure.", "Formation energy: −0.199 eV per atom, from grey As (space group R-3m) and solid I₂ (space group Cmce).", "Magnetism: no moments survive from a start with parallel spins.", "Band gap (PBE): 2.20 eV, indirect, from a point near k = (0.07, 0.15, 0.93) to the zone-boundary point k = (0, 0, 1.5). At their nearest, the two edges' k-points lie 0.25 Å⁻¹ apart. The least direct gap is 2.29 eV, at a point near k = (0.25, −0.13, 0.53). Spin–orbit coupling, which is left out, may narrow this gap. In our tests on 207 iodides, pooled over methods from PBE and r²SCAN to hybrids and G₀W₀, it took 0.2 eV off the gap in the median, and up to 0.5. Here k is in the reciprocal axes of the conventional cell."]}, "run_times": {"this_calculation": ["VASP, PBE single point (8 atoms, 16 k-points, spin-polarised, light settings): 15 s on 16 vCPUs (AMD EPYC).", "The learned potential PET-OMat, finite-difference Hessian to precondition DFT's relaxation, 2 runs (8 atoms): 12 to 13 s each on 4 vCPUs (AMD EPYC).", "VASP, PBE relaxation, 2 runs (8 atoms): 78 s (4×4×4 k-mesh, 3 steps) and 89 s (16 k-points, 10 steps) on 16 vCPUs.", "VASP, PBE single point with band energies (8 atoms, 25 k-points, bands at 114 k-points): 86 s on 16 vCPUs (AMD EPYC).", "Together these used 73 vCPU-minutes."]}}